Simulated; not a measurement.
{"formula": "CaCoP2O7", "space_group": "P-1", "property": "infrared spectrum", "method": {"name": "r²SCAN+U (U = 2.3 eV on Co), from the harmonic vibrations at Γ and the Born charges, with those charges from Berry phases, and with the electronic permittivity in HSE06", "program": "dft", "known_error": "In our tests of r²SCAN on 200 measured infrared and Raman lines of 41 crystals, half of the frequencies were within 1.6% and nine in ten within 7%, soft ones worst, but no intensity was compared with a measurement; none of those tests was on a magnet."}, "notes": ["In our tests HSE06's electronic permittivity was 5% below the measured one in MnO, and 7 to 25% below PBEsol+U's in four oxides.", "By symmetry, the optical modes are 33Ag, seen in Raman spectra alone; and 30Au, seen in infrared spectra alone.", "Only a few kinds of bond are examined in naming a mode's motion, so it may also stretch others.", "The lines are at their harmonic, transverse frequencies. Stability away from Γ wasn't calculated. Intensities are areas, averaged over directions and for a mole of the formula as it's written. A relative one has the largest as 100, and is null where symmetry forbids the line. Only the main shares of the kinetic energy are given.", "The remaining notes are on the crystal's structure and ground state.", "A crystal with this formula and space group has been made, but this one began from another, predicted structure, and needn't have the same arrangement of atoms.", "In our tests on oxides, the gap in r²SCAN with a U missed measured ones by 0.5 eV on average, and was about as often too wide as too narrow.", "r²SCAN+U can choose the wrong magnetic order, or give one to a crystal that really has none."], "values": {"infrared_active_lines": 30, "strongest_line_cm-1": 1130, "its_intensity_km_per_mol": 1173, "total_intensity_km_per_mol": 7519, "highest_polar_longitudinal_frequency_cm-1": 1242, "lines": [{"frequency_cm-1": 76, "symmetry": "Ag", "relative_intensity": null, "raman_active": true, "kinetic_energy": "Ca 55%, O 35%"}, {"frequency_cm-1": 107, "symmetry": "Ag", "relative_intensity": null, "raman_active": true, "kinetic_energy": "Co 35%, Ca 33%, O 28%"}, {"frequency_cm-1": 111, "symmetry": "Au", "relative_intensity": 4, "raman_active": false, "kinetic_energy": "Ca 42%, O 31%, Co 19%"}, {"frequency_cm-1": 121, "symmetry": "Ag", "relative_intensity": null, "raman_active": true, "kinetic_energy": "O 50%, P 24%, Ca 19%"}, {"frequency_cm-1": 124, "symmetry": "Au", "relative_intensity": 11, "raman_active": false, "kinetic_energy": "Ca 67%, O 17%"}, {"frequency_cm-1": 135, "symmetry": "Ag", "relative_intensity": null, "raman_active": true, "kinetic_energy": "O 68%, Co 23%"}, {"frequency_cm-1": 146, "symmetry": "Ag", "relative_intensity": null, "raman_active": true, "kinetic_energy": "Co 38%, Ca 25%, O 23%"}, {"frequency_cm-1": 167, "symmetry": "Ag", "relative_intensity": null, "raman_active": true, "kinetic_energy": "O 43%, Co 34%, P 16%"}, {"frequency_cm-1": 167, "symmetry": "Au", "relative_intensity": 4, "raman_active": false, "kinetic_energy": "O 80%", "motion": "bends P₂O₇ groups"}, {"frequency_cm-1": 175, "symmetry": "Au", "relative_intensity": 10, "raman_active": false, "kinetic_energy": "O 52%, Co 26%, P 16%"}, {"frequency_cm-1": 178, "symmetry": "Ag", "relative_intensity": null, "raman_active": true, "kinetic_energy": "O 49%, P 20%, Co 16%"}, {"frequency_cm-1": 184, "symmetry": "Ag", "relative_intensity": null, "raman_active": true, "kinetic_energy": "Co 64%, O 20%"}, {"frequency_cm-1": 193, "symmetry": "Au", "relative_intensity": 14, "raman_active": false, "kinetic_energy": "O 53%, Co 37%"}, {"frequency_cm-1": 204, "symmetry": "Au", "relative_intensity": 6, "raman_active": false, "kinetic_energy": "Co 41%, O 32%, Ca 23%"}, {"frequency_cm-1": 206, "symmetry": "Ag", "relative_intensity": null, "raman_active": true, "kinetic_energy": "O 63%, P 17%"}, {"frequency_cm-1": 209, "symmetry": "Ag", "relative_intensity": null, "raman_active": true, "kinetic_energy": "O 80%"}, {"frequency_cm-1": 211, "symmetry": "Au", "relative_intensity": 2, "raman_active": false, "kinetic_energy": "O 65%, Co 23%"}, {"frequency_cm-1": 236, "symmetry": "Au", "relative_intensity": 20, "raman_active": false, "kinetic_energy": "O 47%, Co 27%, Ca 21%"}, {"frequency_cm-1": 240, "symmetry": "Ag", "relative_intensity": null, "raman_active": true, "kinetic_energy": "O 66%, Co 16%"}, {"frequency_cm-1": 246, "symmetry": "Au", "relative_intensity": 14, "raman_active": false, "kinetic_energy": "O 56%, Co 17%"}, {"frequency_cm-1": 249, "symmetry": "Ag", "relative_intensity": null, "raman_active": true, "kinetic_energy": "O 61%"}, {"frequency_cm-1": 258, "symmetry": "Ag", "relative_intensity": null, "raman_active": true, "kinetic_energy": "Ca 43%, O 36%"}, {"frequency_cm-1": 265, "symmetry": "Au", "relative_intensity": 3, "raman_active": false, "kinetic_energy": "O 75%"}, {"frequency_cm-1": 268, "symmetry": "Au", "relative_intensity": 3, "raman_active": false, "kinetic_energy": "O 75%"}, {"frequency_cm-1": 279, "symmetry": "Ag", "relative_intensity": null, "raman_active": true, "kinetic_energy": "O 68%, Co 19%", "motion": "stretches Co–O"}, {"frequency_cm-1": 309, "symmetry": "Au", "relative_intensity": 19, "raman_active": false, "kinetic_energy": "O 48%, Ca 38%"}, {"frequency_cm-1": 316, "symmetry": "Ag", "relative_intensity": null, "raman_active": true, "kinetic_energy": "O 53%, Ca 37%"}, {"frequency_cm-1": 353, "symmetry": "Ag", "relative_intensity": null, "raman_active": true, "kinetic_energy": "O 86%", "motion": "bends P₂O₇ groups"}, {"frequency_cm-1": 358, "symmetry": "Au", "relative_intensity": 1, "raman_active": false, "kinetic_energy": "O 86%", "motion": "bends P₂O₇ groups"}, {"frequency_cm-1": 368, "symmetry": "Au", "relative_intensity": 2, "raman_active": false, "kinetic_energy": "O 85%", "motion": "bends P₂O₇ groups"}, {"frequency_cm-1": 377, "symmetry": "Ag", "relative_intensity": null, "raman_active": true, "kinetic_energy": "O 86%", "motion": "bends P₂O₇ groups"}, {"frequency_cm-1": 402, "symmetry": "Ag", "relative_intensity": null, "raman_active": true, "kinetic_energy": "O 89%", "motion": "bends P₂O₇ groups"}, {"frequency_cm-1": 414, "symmetry": "Au", "relative_intensity": 5, "raman_active": false, "kinetic_energy": "O 90%", "motion": "bends P₂O₇ groups"}, {"frequency_cm-1": 425, "symmetry": "Ag", "relative_intensity": null, "raman_active": true, "kinetic_energy": "O 95%", "motion": "bends P₂O₇ groups"}, {"frequency_cm-1": 438, "symmetry": "Au", "relative_intensity": 2, "raman_active": false, "kinetic_energy": "O 91%", "motion": "bends P₂O₇ groups"}, {"frequency_cm-1": 483, "symmetry": "Ag", "relative_intensity": null, "raman_active": true, "kinetic_energy": "O 90%", "motion": "bends P₂O₇ groups"}, {"frequency_cm-1": 488, "symmetry": "Au", "relative_intensity": 10, "raman_active": false, "kinetic_energy": "O 84%, P 16%", "motion": "bends P₂O₇ groups"}, {"frequency_cm-1": 516, "symmetry": "Ag", "relative_intensity": null, "raman_active": true, "kinetic_energy": "O 76%, P 21%", "motion": "bends P₂O₇ groups"}, {"frequency_cm-1": 534, "symmetry": "Au", "relative_intensity": 47, "raman_active": false, "kinetic_energy": "O 68%, P 31%", "motion": "bends P₂O₇ groups"}, {"frequency_cm-1": 538, "symmetry": "Au", "relative_intensity": 14, "raman_active": false, "kinetic_energy": "O 69%, P 30%", "motion": "bends P₂O₇ groups"}, {"frequency_cm-1": 541, "symmetry": "Au", "relative_intensity": 8, "raman_active": false, "kinetic_energy": "O 82%, P 17%", "motion": "bends P₂O₇ groups"}, {"frequency_cm-1": 541, "symmetry": "Ag", "relative_intensity": null, "raman_active": true, "kinetic_energy": "O 80%, P 20%", "motion": "bends P₂O₇ groups"}, {"frequency_cm-1": 556, "symmetry": "Au", "relative_intensity": 13, "raman_active": false, "kinetic_energy": "O 76%, P 23%", "motion": "bends P₂O₇ groups"}, {"frequency_cm-1": 561, "symmetry": "Ag", "relative_intensity": null, "raman_active": true, "kinetic_energy": "O 65%, P 34%", "motion": "bends P₂O₇ groups"}, {"frequency_cm-1": 582, "symmetry": "Ag", "relative_intensity": null, "raman_active": true, "kinetic_energy": "O 75%, P 23%", "motion": "bends P₂O₇ groups"}, {"frequency_cm-1": 609, "symmetry": "Au", "relative_intensity": 3, "raman_active": false, "kinetic_energy": "O 79%, P 20%", "motion": "bends P₂O₇ groups"}, {"frequency_cm-1": 614, "symmetry": "Ag", "relative_intensity": null, "raman_active": true, "kinetic_energy": "O 77%, P 22%", "motion": "bends P₂O₇ groups"}, {"frequency_cm-1": 736, "symmetry": "Au", "relative_intensity": 11, "raman_active": false, "kinetic_energy": "O 50%, P 49%", "motion": "stretches P–O symmetrically"}, {"frequency_cm-1": 754, "symmetry": "Ag", "relative_intensity": null, "raman_active": true, "kinetic_energy": "O 54%, P 46%", "motion": "stretches P–O symmetrically"}, {"frequency_cm-1": 931, "symmetry": "Au", "relative_intensity": 60, "raman_active": false, "kinetic_energy": "O 82%, P 18%", "motion": "stretches P–O"}, {"frequency_cm-1": 933, "symmetry": "Ag", "relative_intensity": null, "raman_active": true, "kinetic_energy": "O 84%, P 16%", "motion": "stretches P–O"}, {"frequency_cm-1": 998, "symmetry": "Au", "relative_intensity": 53, "raman_active": false, "kinetic_energy": "O 78%, P 22%", "motion": "stretches P–O"}, {"frequency_cm-1": 1025, "symmetry": "Ag", "relative_intensity": null, "raman_active": true, "kinetic_energy": "O 92%", "motion": "stretches P–O"}, {"frequency_cm-1": 1035, "symmetry": "Au", "relative_intensity": 53, "raman_active": false, "kinetic_energy": "O 84%, P 16%", "motion": "stretches P–O antisymmetrically"}, {"frequency_cm-1": 1035, "symmetry": "Ag", "relative_intensity": null, "raman_active": true, "kinetic_energy": "O 69%, P 31%", "motion": "stretches P–O"}, {"frequency_cm-1": 1052, "symmetry": "Au", "relative_intensity": 71, "raman_active": false, "kinetic_energy": "O 68%, P 32%", "motion": "stretches P–O"}, {"frequency_cm-1": 1054, "symmetry": "Ag", "relative_intensity": null, "raman_active": true, "kinetic_energy": "O 61%, P 38%", "motion": "stretches P–O antisymmetrically"}, {"frequency_cm-1": 1082, "symmetry": "Ag", "relative_intensity": null, "raman_active": true, "kinetic_energy": "O 61%, P 39%", "motion": "stretches P–O antisymmetrically"}, {"frequency_cm-1": 1106, "symmetry": "Au", "relative_intensity": 49, "raman_active": false, "kinetic_energy": "O 57%, P 42%", "motion": "stretches P–O antisymmetrically"}, {"frequency_cm-1": 1130, "symmetry": "Au", "relative_intensity": 100, "raman_active": false, "kinetic_energy": "O 57%, P 43%", "motion": "stretches P–O antisymmetrically"}, {"frequency_cm-1": 1133, "symmetry": "Ag", "relative_intensity": null, "raman_active": true, "kinetic_energy": "O 57%, P 43%", "motion": "stretches P–O antisymmetrically"}, {"frequency_cm-1": 1169, "symmetry": "Au", "relative_intensity": 30, "raman_active": false, "kinetic_energy": "O 58%, P 42%", "motion": "stretches P–O antisymmetrically"}, {"frequency_cm-1": 1184, "symmetry": "Ag", "relative_intensity": null, "raman_active": true, "kinetic_energy": "O 59%, P 41%", "motion": "stretches P–O antisymmetrically"}]}, "structure": {"cell": {"a": 6.565, "b": 6.462, "c": 6.544, "alpha": 83.16, "beta": 65.98, "gamma": 87.56}, "sites": [["Ca", "2i", 0.1914, 0.3694, 0.2634], ["Co", "2i", 0.225, 0.8505, 0.9001], ["P", "2i", 0.2544, 0.3585, 0.7666], ["P", "2i", 0.3252, 0.8729, 0.3617], ["O", "2i", 0.1326, 0.1777, 0.9474], ["O", "2i", 0.1383, 0.4383, 0.6179], ["O", "2i", 0.1509, 0.8786, 0.6008], ["O", "2i", 0.2565, 0.7643, 0.2071], ["O", "2i", 0.3025, 0.5268, 0.8869], ["O", "2i", 0.4328, 0.0857, 0.2514], ["O", "2i", 0.482, 0.27, 0.6009]], "relaxed_in": "r²SCAN+U (U = 2.3 eV on Co)", "starting_structure": "a calculated one from the Open Quantum Materials Database"}, "ground_state": {"method": "r²SCAN+U", "program": "dft", "energy_above_hull_meV_per_atom": 5, "magnetic_order": "antiferromagnetic"}, "notes_on_the_results": {"notes": ["The Born charges, as means over directions and each element's atoms, are 2.52 for Ca, 2.39 for Co, 3.58 for P and −1.72 for O. A line's dipole needn't follow from the mean Born charges, since their principal values run from −3.19 to −1.04 for O.", "The remaining notes are on the crystal's structure and ground state.", "The crystal lies 5 meV per atom above another structure of this formula, one built by analogy with a form of CaCuP₂O₇, in space group P2_1/c."]}, "run_times": {"this_property": ["r²SCAN+U finite-difference Γ-point phonons with their ground state (44 atoms, 24 k-points, spin-polarised): 82 min on 16 vCPUs (Intel Xeon).", "r²SCAN+U single point with Berry-phase polarisation, 67 runs (44 atoms, 36 k-points, spin-polarised): 41 s to 2.8 min each on 16 vCPUs (Intel Xeon), summing to 1.8 h.", "HSE06 single point (44 atoms, 8 k-points, spin-polarised): 13 min on 16 vCPUs (Intel Xeon).", "HSE06 DFPT permittivity and Born charges with their ground state (44 atoms, 8 k-points, further k-points of its own for the field's response, spin-polarised): 27 min on 32 vCPUs (Intel Xeon).", "Together these used 69 vCPU-hours."]}}